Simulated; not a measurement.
{"formula": "CsAuS", "space_group": "Cmcm", "property": "lattice thermal conductivity", "of": {"temperature_K": 600}, "method": {"name": "the phonons' Boltzmann equation with three-phonon, four-phonon and isotope scattering, and wave-like tunnelling between branches, on forces from r²SCAN+rVV10", "program": "The DFT code, phono3py 4.13 and FourPhonon 1.3, with our own scripts for the force constants", "known_error": "In our tests near 300 K, some in PBEsol, crystals that were too anharmonic for this method or had imaginary modes came out at 0.3 to 4 times the measured value."}, "notes": ["The crystal is taken as perfectly ordered, and any mixing of its elements on one kind of site, as in a solid solution, would usually lower the conductivity, and greatly if their masses differ widely.", "Wavevectors q are in the reciprocal axes of the conventional cell.", "The values leave out spin–orbit coupling.", "The remaining notes are on the crystal's structure and ground state.", "The gap in r²SCAN+rVV10 is typically 20 to 30% too narrow, by our tests.", "With spin–orbit coupling a gap in r²SCAN+rVV10 is usually too narrow, so it needn't be nearer the real one than the gap without."], "caution": "Some of these results are doubtful; see the notes after them.", "values": {"conductivity_W_per_m_K": null}, "structure": {"cell": {"a": 6.92, "b": 8.431, "c": 6.633}, "sites": [["Cs", "4c", 0, 0.377, 0.25], ["Au", "4a", 0, 0, 0], ["S", "4c", 0, 0.8076, 0.25]], "relaxed_in": "r²SCAN+rVV10", "starting_structure": "a calculated one from the Materials Project"}, "ground_state": {"method": "r²SCAN+rVV10", "program": "dft", "energy_above_hull_meV_per_atom": 0, "magnetic_order": "none"}, "notes_on_the_results": {"notes": ["The conductivity isn't settled, since in displacements as large as thermal motion's at 600 K the cubic forces are 33.5% of the harmonic ones, and we trust force constants of the lattice at rest only up to 30%. The fitted force constants give no imaginary phonon.", "Its phonons' widths are on average 9.6% of their frequencies, where we trust this perturbation theory only up to 8%. Without four-phonon scattering, whose calculated rates are unsure once they are so high, the mean width would be 5.1%. The solution itself came to 0.57 W/(m K), as a mean over directions. That and the figures below may be far off, and count as no values. In our tests, crystals that were too anharmonic mostly came out at 0.4 to 0.9 times their measured conductivities, but CuI at 4 times. The force constants were fitted to the forces in 156 randomly displaced supercells, with Born charges found by perturbation theory with r²SCAN.", "By direction, the solution came to 0.65 W/(m K) along a, 0.38 along b and 0.67 along c.", "The heat capacity is 1.27 MJ/(m³ K). In displacements as large as classical thermal motion's, the cubic forces are 34% of the harmonic ones. The strongest bonds set that figure, which says little of a loosely held atom. Over all the modes, most of which carry little heat, the phonons' widths are on average 9.6% of their frequencies, and would be 5.1% without four-phonon scattering. Four-phonon collisions make 29% of the scattering of those that carry the heat.", "Half of the heat is carried by phonons below 27 cm⁻¹, and nine tenths below 63, in a spectrum that reaches 340 and whose widest gap runs from 189 to 318. Half is carried by free paths of over 3.8 nm, in modes that hold 3.8% of the heat capacity. Half is carried by phonons that are faster than 1.4 km/s, and half by those that live longer than 2.5 ps. These medians follow whichever modes still carry the heat, so more scattering can raise them.", "By frequency, in steps of 10 cm⁻¹ from zero, the shares of the heat are 8, 23, 27, 16, 8, 5, 6 and 2%, with 4% above 80. By branch, counted from the lowest at each wavevector, the first 6 carry 25, 27, 21, 6, 3 and 4%, and the other 12 together 14%.", "These are the 8 modes with the largest shares of the heat on this mesh of 2,178 wavevectors, each with its number of equivalent wavevectors, its frequency, speed and lifetime, and their joint share: branch 2 at q = (1/11, 1/9, 1/11), ×8, 13 cm⁻¹, 2.4 km/s, 8.2 ps, 1.2%; branch 3 at q = (1/11, 0, 1/11), ×4, 13 cm⁻¹, 2.4 km/s, 14 ps, 1.1%; branch 1 at q = (0, 1/9, 0), ×2, 3 cm⁻¹, 0.70 km/s, 280 ps, 1.1%; branch 3 at q = (1/11, 1/9, 0), ×4, 13 cm⁻¹, 2.3 km/s, 15 ps, 1.1%; branch 2 at q = (1/11, 2/9, 1/11), ×8, 14 cm⁻¹, 2.4 km/s, 8.3 ps, 1.0%; branch 1 at q = (0, 0, 1/11), ×2, 4 cm⁻¹, 0.82 km/s, 170 ps, 1.0%; branch 1 at q = (1/11, 0, 0), ×2, 3 cm⁻¹, 0.70 km/s, 200 ps, 0.8%; branch 3 at q = (1/11, 1/9, 1/11), ×8, 17 cm⁻¹, 2.5 km/s, 5.0 ps, 0.8%. The modes nearest Γ also stand for the longer waves that the mesh misses, so their shares, and those of the lowest frequencies, depend on the mesh. The four-phonon rates are sampled at random, so the lifetime and share of a mode that is scattered mostly that way can be far off.", "It would be 46% higher without four-phonon scattering, the same with one isotope of each element, and 2% lower by relaxation times, which treat every collision as resisting the flow. Tunnelling between modes gives 20% of it, or 0.11 W/(m K), which is left out of the shares of the heat above. Our own correction for the longest sound waves, which phono3py's mesh samples poorly, gives 4% of the conductivity. In grains of 100 nm, whose walls scatter every phonon, it is 0.53 W/(m K), or 93% as much. That includes 0.11 W/(m K) of tunnelling, which was calculated again with the walls' scattering added to the modes' widths. Of the heat in those grains, tunnelling aside, half is carried below 28 cm⁻¹ and nine tenths below 64, and the lowest three branches carry 71%. With tunnelling, the conductivity within such a grain is 0.59 W/(m K) along a, 0.35 along b and 0.64 along c. Tunnelling isn't calculated again for the mean values without four-phonon scattering and with one isotope of each element, but is held at 0.11 W/(m K).", "By the fitted force constants, the lowest optical mode at Γ is 28 cm⁻¹, moving the atoms mostly along a, with 80% of its kinetic energy on Cs and 20% on S; and the lowest mode of the waves that double the cell, at q = (0, 0, 1/2), is 18 cm⁻¹, moving the atoms mostly along a, with 47% of its kinetic energy on Cs, 41% on Au and 12% on S. Under 40 cm⁻¹ the fit can be off by tens of cm⁻¹, and can hide a weak instability. A mode can be low because its atoms are heavy, so these shares needn't show which atom is held most loosely.", "At 600 K its phonons are strongly damped. Heat then also shifts their frequencies, which is left out, and can change the value by a third or more.", "A separate calculation of its harmonic spectrum, by frozen waves, found no imaginary mode at its own wavevectors.", "The remaining notes are on the crystal's structure and ground state.", "Learned potentials relaxed some other structures of this formula and put them higher, and DFT didn't calculate them, so one may still be lower."]}, "run_times": {"this_property": ["Drawing of randomly displaced supercells: 1 s on 4 vCPUs (Intel Xeon).", "r²SCAN+rVV10 single point, 56 runs: from 9 s (30 atoms, 2×2×2 k-mesh) to 26 s (30 atoms, 18 k-points) on 16 vCPUs (AMD EPYC), summing to 12 min.", "r²SCAN+rVV10 single point, 104 runs: from 10 s (18 atoms, 2×2×2 k-mesh) to 31 s (30 atoms, 6 k-points) on 4 vCPUs (AMD EPYC), summing to 37 min.", "r²SCAN DFPT permittivity and Born charges with their ground state (6 atoms, 72 k-points, further k-points of its own for the field's response): 25 s on 4 vCPUs (AMD EPYC).", "phono3py and FourPhonon, phonon Boltzmann transport with three-phonon scattering and randomly sampled four-phonon processes, after a fit of force constants to given forces (6 atoms, 2,178 three-phonon q-points): 5.2 min on 16 vCPUs (AMD EPYC).", "Together these used 7.0 vCPU-hours."]}}